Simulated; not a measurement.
{"formula": "Fe6AlGe", "space_group": "Cmmm", "property": "orbital make-up of the electronic states", "method": {"name": "r²SCAN, with Löwdin's projections of the states", "program": "our DFT code", "known_error": "In our tests on 61 crystals, our DFT code and VASP agreed within 0.05 eV on a centre and 1 point on a share nine times in ten, but another choice of orbitals often changes a share by 10 to 60% of itself, and typically moves a centre by 0.1 eV, or by 0.3 for an early metal's d and 0.7 for a metal's p."}, "notes": ["Our DFT code projects the states on free atoms' orbitals, made orthogonal by Löwdin's method, and our own script averages over energy, so counts and shares are approximate.", "A shell's centre is the mean energy of the middle 80% of its filled states, over all its element's atoms, and its marks are the means around their 10% and 90% points. Its count includes its share of the bonds, so a formally empty shell has one too.", "Energies are from the Fermi level, and states are counted down to −12 eV, or −17 for Al 3p, Ge 4s and Ge 4p. A shell may have gaps between its marks, so its centre is a mean and needn't be a level. Weight in a distant band can pull a mark far out, and the centre too.", "Densities of states are of both spins, and are converged to about 5%, except beside narrow peaks and in dips. Those at the Fermi level are averaged over about 0.1 eV, so beside a steep edge they take in its tail.", "The rest of the states lies in shells that aren't named, such as most elements' outer s, or in no orbital, as between the atoms. Most metals' empty p shells aren't projected on, so their neighbours' counts and shares take in part of that weight.", "The remaining notes are on the crystal's structure and ground state.", "r²SCAN puts the magnetic metals Cr, Fe and Co too low in energy beside many of their compounds, so one that has been made can seem unstable, most of all where that element is among its competing phases.", "r²SCAN can give a metal moments that are too large, or that the real one lacks, and can choose the wrong order."], "structure": {"cell": {"a": 7.307, "b": 10.319, "c": 10.313}, "sites": [["Fe", "2a", 0, 0, 0], ["Fe", "2b", 0.5, 0, 0], ["Fe", "2c", 0.5, 0, 0.5], ["Fe", "2d", 0, 0, 0.5], ["Fe", "8n", 0, 0.2492, 0.2499], ["Fe", "16r", 0.2495, 0.3746, 0.1249], ["Fe", "16r", 0.25, 0.3755, 0.3748], ["Al", "4i", 0, 0.2484, 0], ["Al", "4k", 0, 0, 0.2485], ["Ge", "4j", 0, 0.2489, 0.5], ["Ge", "4l", 0, 0.5, 0.2489]], "relaxed_in": "r²SCAN", "starting_structure": "a calculated one from the Alexandria database"}, "values": {"filled_shells": {"Fe 3d": {"electrons_per_atom": 6.8, "centre_eV": -2.76, "lower_mark_eV": -4.8, "upper_mark_eV": -0.9}, "Al 3p": {"electrons_per_atom": 2.6, "centre_eV": -3.97, "lower_mark_eV": -7.0, "upper_mark_eV": -1.1}, "Ge 4s": {"electrons_per_atom": 1.5, "centre_eV": -9.92, "lower_mark_eV": -11.6, "upper_mark_eV": -3.9}, "Ge 4p": {"electrons_per_atom": 3.3, "centre_eV": -4.62, "lower_mark_eV": -7.0, "upper_mark_eV": -1.4}}, "states_at_the_fermi_level_per_eV_per_atom": 0.4, "mean_states_per_eV_per_atom_in_ranges_from_the_fermi_level": {"−1.5 to 0 eV": 0.79, "−0.3 to 0 eV": 0.42, "0 to 0.3 eV": 0.4, "0 to 1.5 eV": 0.79}, "shares_at_the_fermi_level_percent": {"Fe 3d": 70, "Ge 4p": 12, "Al 3p": 7, "Ge 4s": 1, "the rest": 9}, "states_at_the_fermi_level_per_eV_per_atom_of_its_element": {"Fe 3d": 0.37, "Al 3p": 0.23, "Ge 4s": 0.02, "Ge 4p": 0.39}}, "ground_state": {"method": "r²SCAN", "program": "our DFT code", "energy_above_hull_meV_per_atom": 6, "magnetic_order": "ferromagnetic"}, "notes_on_the_results": {"notes": ["Within 1.5 eV of the Fermi level the density of states, per eV and atom and averaged over about 0.1 eV, is highest (1.28) at +1.40 eV. Within 1.5 eV of the Fermi level it is lowest (0.38) at +0.10 eV."]}, "run_times": {"this_property": ["Our DFT code, r²SCAN single point with density of states (32 atoms, 144 k-points, 847-point k-mesh for the density of states, spin-polarised): 7.3 min on 16 vCPUs (Intel Xeon)."]}}